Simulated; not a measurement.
{"formula": "ScRu4Ga3", "space_group": "Pmmm", "property": "Bader charges", "method": {"name": "r²SCAN, with Bader's analysis of the density", "program": "our DFT code", "known_error": "In our tests on over 100 crystals, our DFT code's and VASP's mean charges of an element differed by 0.01 e in the median, and by about 0.3 e at most, in perchlorates, where our DFT code's match a calculation with all the electrons."}, "notes": ["Sites are numbered by element in the order of the structure's list, and are given only where an element's atoms differ by 0.05 e or more.", "A Bader charge is not an oxidation state: in a salt it's usually smaller, and in an alloy it also counts how the atoms share the space.", "Our own script averages the atoms' charges, and gives any maximum of the density on a bond between two like atoms of a non-metal or metalloid to those atoms.", "Electrons between the atoms, as in an electride, count as an atom's unless the density has a maximum there.", "The remaining notes are on the crystal's structure and ground state.", "r²SCAN can give a metal moments that are too large, or that the real one lacks, and can choose the wrong order."], "caution": "The crystal's structure or ground state is in some doubt; see the notes after the results.", "values": {"mean_charges_e": {"Sc": 1.5, "Ru": -0.69, "Ga": 0.42}, "charges_of_unlike_sites_e": {"Ru1": -0.9, "Ru2": -0.47, "Ru3": -0.7, "Ga1": 0.53, "Ga2": 0.37}, "mean_basin_volumes_Å3": {"Sc": 9.2, "Ru": 17.3, "Ga": 11.6}}, "structure": {"cell": {"a": 3.098, "b": 4.26, "c": 8.578}, "sites": [["Sc", "1a", 0, 0, 0], ["Ru", "1f", 0.5, 0.5, 0], ["Ru", "1h", 0.5, 0.5, 0.5], ["Ru", "2s", 0.5, 0, 0.2654], ["Ga", "1c", 0, 0, 0.5], ["Ga", "2r", 0, 0.5, 0.2462]], "relaxed_in": "r²SCAN", "starting_structure": "a calculated one from the Alexandria database"}, "ground_state": {"method": "r²SCAN", "program": "our DFT code", "energy_above_hull_meV_per_atom": 25, "magnetic_order": "ferromagnetic", "kind_of_order_is_decided_in_this_method": false}, "notes_on_the_results": {"notes": ["The remaining notes are on the crystal's structure and ground state.", "The magnetic order is undecided, since the lowest states are too close to rank with confidence.", "The ground state leaves out spin–orbit coupling, which is strong on Ru, and can change or remove the moments, and with them the order and any gap."]}, "run_times": {"this_property": ["Our DFT code, r²SCAN single point with Bader charges (8 atoms, 704 k-points, spin-polarised): 28 s on 16 vCPUs (AMD EPYC)."]}}